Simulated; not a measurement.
{"formula": "Sr2GeSe4", "space_group": "Ama2", "property": "vacancy", "of": {"defect": "Sr vacancy", "charge": 0}, "method": {"name": "r²SCAN+rVV10 supercell, relaxed in a fixed cell", "program": "dft", "known_error": "In 25 pure metals the vacancy's energy was 0.3 eV from the measured one on average and up to 1.1 eV off, and five vacancies other than O's in compounds with a gap were 0.2 to 1.1 eV too low; no alloy or metallic compound was checked, and of magnetic compounds only two oxides, whose O vacancies were 0.3 and 0.9 eV too high."}, "notes": ["Only the neutral defect was calculated, though in a crystal with a gap a charged one may cost less.", "An element's sites are numbered in the order in which the structure lists them.", "The remaining notes are on the crystal's structure and ground state.", "The gap in r²SCAN+rVV10 is typically 20 to 30% too narrow, by our tests."], "values": {"formation_energy_with_its_atom_put_in_its_element_eV": null, "element_as": null, "change_of_net_moment_muB": null}, "structure": {"cell": {"a": 10.277, "b": 10.537, "c": 7.426}, "sites": [["Sr", "4a", 0, 0, 0], ["Sr", "4b", 0.25, 0.1921, 0.4456], ["Ge", "4b", 0.25, 0.2749, 0.9635], ["Se", "4b", 0.25, 0.0763, 0.8119], ["Se", "4b", 0.25, 0.4312, 0.7342], ["Se", "8c", 0.0605, 0.2828, 0.1435]], "relaxed_in": "r²SCAN+rVV10", "starting_structure": "a measured one from the Crystallography Open Database"}, "ground_state": {"method": "r²SCAN+rVV10", "program": "dft", "energy_above_hull_meV_per_atom": 0, "magnetic_order": "none"}, "notes_on_the_results": {"notes": ["Its energy isn't settled. Of the 65 atoms over 5.2 Å away, it moves 1 by more than the 0.5 Å that is allowed. The largest such move is Se's 0.56 Å, so the supercell may be too small for it, or the crystal unstable. In a supercell of 84 atoms that repeats every 10.5 Å, the calculation gave 6.74 eV for the vacancy on Sr2, against fcc Sr (space group Fm-3m, ferromagnetic in r²SCAN+rVV10, unlike the real metal; the moments lower that metal by about 8 meV per Sr atom). A lone vacancy's energy in this crystal may be very different, so nothing here counts as a value. A learned potential (PET-OMat) gave DFT its first guess. Eight further starting structures for DFT had a new bond between two of the vacancy's anions. One of those gave the lowest form."]}, "run_times": {"this_property": ["The learned potential PET-OMat, relaxations of a supercell with a vacancy (83 atoms, 2 defect positions): 2.1 min on 16 vCPUs (AMD EPYC).", "r²SCAN+rVV10 relaxation in a fixed cell, 17 runs (3 k-points): from 47 s (83 atoms, 5 steps) to 3.7 min (83 atoms, spin-polarised, 9 steps) on 16 vCPUs (AMD EPYC), summing to 29 min.", "r²SCAN+rVV10 single point, 34 runs (83 atoms): from 48 s (3 k-points, spin-polarised) to 1.8 min (12 k-points) on 16 vCPUs (AMD EPYC), summing to 37 min.", "r²SCAN+rVV10 single point, 2 runs (14 atoms): 13 s (18 k-points) and 65 s (72 k-points) on 4 vCPUs.", "Together these used 18 vCPU-hours.", "Its runs, timed or not, include those on the perfect crystal, but not any shared ones behind its element's energy."]}}